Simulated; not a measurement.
{"series": "added HX (6.8 per nm², or 1 for each (1×1) cell of the unreconstructed face), on bare Si(100), with buckled dimers (p(2×2))", "what_changes": "the halogen X", "about": "These values are gathered from the members' own records, and the series may have further members that aren't given here. A pair of members is compared in the methods that have both. The methods disagree on it if two put it in opposite orders, each by more than any stated margin, and it's otherwise too close to tell if one is within that margin. Signs are counted likewise. A percentage is null where the mean size is within the margin. Agreement between methods doesn't show that they're right.", "quantities": [{"quantity": "the mean energy of HX(g) → HX(surface, split or whole), in eV", "methods_and_checks": ["r²SCAN+rVV10, on the lowest structures that a search on learned potentials and DFT's relaxations found. A mean or a change counts from the starting surface. RPBE, rev-vdW-DF2 and HSE06 are single points on the r²SCAN+rVV10 structures and lattice, and of those only rev-vdW-DF2 has dispersion. The cell keeps the untreated lattice, so a modified layer can be strained. Energies have no zero-point, thermal or spin–orbit terms, and none is a barrier. Against measurements, r²SCAN+rVV10 overbound atoms on metals by a mean 12% of their bonds (28% for halogens), where RPBE erred by 5%, and its shifts of levels were off by 38%. Both missed our marks. No binding energy was checked on a semiconductor."], "members": [{"member": "F", "note": "Back bonds broken in the cell: 6. Added atoms that lie beneath a neighbour: 0. Atoms other than H, N, O, S and halogens that lie over 1.2 Å from the starting places that they best match: 2 Si (up to 4.7 Å; 2 lifted by over 1.5 Å, and at most 2.6). Still whole: 0 of the 8 HF. New bonds among the surface's own atoms: 2 Si–Si.", "r²SCAN+rVV10": -2.4, "RPBE": -1.9, "rev-vdW-DF2": -2.16, "HSE06": -2.2}, {"member": "Cl", "note": "Back bonds broken in the cell: 6. Added atoms that lie beneath a neighbour: 0. Atoms other than H, N, O, S and halogens that lie over 1.2 Å from the starting places that they best match: 2 Si (up to 4.6 Å; 2 lifted by over 1.5 Å, and at most 2.7). Still whole: 0 of the 8 HCl. New bonds among the surface's own atoms: 2 Si–Si.", "r²SCAN+rVV10": -1.97, "RPBE": -1.42, "rev-vdW-DF2": -1.79, "HSE06": -1.76}, {"member": "Br", "note": "Back bonds broken in the cell: 6. Added atoms that lie beneath a neighbour: 0. Atoms other than H, N, O, S and halogens that lie over 1.2 Å from the starting places that they best match: 2 Si (up to 4.5 Å; 2 lifted by over 1.5 Å, and at most 2.8). Still whole: 0 of the 8 HBr. New bonds among the surface's own atoms: 2 Si–Si.", "r²SCAN+rVV10": -1.97, "RPBE": -1.33, "rev-vdW-DF2": -1.79, "HSE06": -1.71}], "agreement": {"margin": 0.03, "all methods": {"on_each_member's_sign": {"agree": 3, "disagree": 0}, "on_each_pair's_order": {"agree": 2, "disagree": 0, "too_close_to_tell": 1}}, "RPBE against r²SCAN+rVV10": {"on_each_member's_sign": {"agree": 3, "disagree": 0}, "on_each_pair's_order": {"agree": 2, "disagree": 0, "too_close_to_tell": 1}, "mean_difference": 0.563, "mean_absolute_difference_as_percent_of_the_mean_size": 26.7, "mean_absolute_difference_in_changes_between_members_as_percent_of_their_mean_size": 32.6}, "rev-vdW-DF2 against r²SCAN+rVV10": {"on_each_member's_sign": {"agree": 3, "disagree": 0}, "on_each_pair's_order": {"agree": 2, "disagree": 0, "too_close_to_tell": 1}, "mean_difference": 0.2, "mean_absolute_difference_as_percent_of_the_mean_size": 9.5, "mean_absolute_difference_in_changes_between_members_as_percent_of_their_mean_size": 14.0}, "HSE06 against r²SCAN+rVV10": {"on_each_member's_sign": {"agree": 3, "disagree": 0}, "on_each_pair's_order": {"agree": 2, "disagree": 0, "too_close_to_tell": 1}, "mean_difference": 0.223, "mean_absolute_difference_as_percent_of_the_mean_size": 10.6, "mean_absolute_difference_in_changes_between_members_as_percent_of_their_mean_size": 14.0}}}, {"quantity": "the rise of the vacuum level over the slab's inside, in eV", "methods_and_checks": ["r²SCAN+rVV10, on the lowest structures that a search on learned potentials and DFT's relaxations found. A mean or a change counts from the starting surface. RPBE, rev-vdW-DF2 and HSE06 are single points on the r²SCAN+rVV10 structures and lattice, and of those only rev-vdW-DF2 has dispersion. The cell keeps the untreated lattice, so a modified layer can be strained. Energies have no zero-point, thermal or spin–orbit terms, and none is a barrier. Against measurements, r²SCAN+rVV10 overbound atoms on metals by a mean 12% of their bonds (28% for halogens), where RPBE erred by 5%, and its shifts of levels were off by 38%. Both missed our marks. No binding energy was checked on a semiconductor. A rebuilt layer's shift of levels depends on the structure that its search ended in, which all the methods share. In 76 such layers a second search moved it by a mean 22% (0.24 eV) in r²SCAN+rVV10, and by up to 2 eV, with a change of sign. It moved 78 plain overlayers' shifts by a mean 4%, and seven of those by 0.05 to 0.5 eV."], "members": [{"member": "F", "r²SCAN+rVV10": 0.56, "RPBE": 0.6, "rev-vdW-DF2": 0.64, "HSE06": 0.65}, {"member": "Cl", "r²SCAN+rVV10": 0.34, "RPBE": 0.4, "rev-vdW-DF2": 0.41, "HSE06": 0.41}, {"member": "Br", "r²SCAN+rVV10": 0.4, "RPBE": 0.39, "rev-vdW-DF2": 0.42, "HSE06": 0.47}], "agreement": {"margin": 0.03, "all methods": {"on_each_member's_sign": {"agree": 3, "disagree": 0}, "on_each_pair's_order": {"agree": 2, "disagree": 0, "too_close_to_tell": 1}}, "RPBE against r²SCAN+rVV10": {"on_each_member's_sign": {"agree": 3, "disagree": 0}, "on_each_pair's_order": {"agree": 2, "disagree": 0, "too_close_to_tell": 1}, "mean_difference": 0.03, "mean_absolute_difference_as_percent_of_the_mean_size": 8.5, "mean_absolute_difference_in_changes_between_members_as_percent_of_their_mean_size": 31.8}, "rev-vdW-DF2 against r²SCAN+rVV10": {"on_each_member's_sign": {"agree": 3, "disagree": 0}, "on_each_pair's_order": {"agree": 2, "disagree": 0, "too_close_to_tell": 1}, "mean_difference": 0.0567, "mean_absolute_difference_as_percent_of_the_mean_size": 13.1, "mean_absolute_difference_in_changes_between_members_as_percent_of_their_mean_size": 27.3}, "HSE06 against r²SCAN+rVV10": {"on_each_member's_sign": {"agree": 3, "disagree": 0}, "on_each_pair's_order": {"agree": 3, "disagree": 0}, "mean_difference": 0.0767, "mean_absolute_difference_as_percent_of_the_mean_size": 17.7, "mean_absolute_difference_in_changes_between_members_as_percent_of_their_mean_size": 9.1}}}, {"quantity": "the energy to take off SiX₃(g), in eV", "methods_and_checks": ["r²SCAN+rVV10. Each value is one local removal from the lowest structure that a search found, with ligands from within 5 Å. What stays behind was only relaxed, so a value is an upper bound, and can jump by several eV between members with the atom that was within reach and how well its hole heals. All the methods share those structures, so their agreement doesn't make such a jump a trend in etching. None has been checked against a measurement. RPBE, rev-vdW-DF2 and HSE06 are single points on the r²SCAN+rVV10 structures and lattice, and of those only rev-vdW-DF2 has dispersion. The cell keeps the untreated lattice, so a modified layer can be strained. Energies have no zero-point, thermal or spin–orbit terms, and none is a barrier."], "members": [{"member": "F", "note": "Bonds cut: 1 Si–Si. It had 3 of its 3 ligands already.", "r²SCAN+rVV10": 3.22, "RPBE": 2.71, "rev-vdW-DF2": 3.17, "HSE06": 3.06}, {"member": "Cl", "note": "Bonds cut: 1 Si–Si. It had 3 of its 3 ligands already.", "r²SCAN+rVV10": 3.1, "RPBE": 2.21, "rev-vdW-DF2": 3.1, "HSE06": 2.7}], "agreement": {"margin": 0.03, "all methods": {"on_each_member's_sign": {"agree": 2, "disagree": 0}, "on_each_pair's_order": {"agree": 1, "disagree": 0}}, "RPBE against r²SCAN+rVV10": {"on_each_member's_sign": {"agree": 2, "disagree": 0}, "on_each_pair's_order": {"agree": 1, "disagree": 0}, "mean_difference": -0.7, "mean_absolute_difference_as_percent_of_the_mean_size": 22.2, "mean_absolute_difference_in_changes_between_members_as_percent_of_their_mean_size": 316.7}, "rev-vdW-DF2 against r²SCAN+rVV10": {"on_each_member's_sign": {"agree": 2, "disagree": 0}, "on_each_pair's_order": {"agree": 1, "disagree": 0}, "mean_difference": -0.025, "mean_absolute_difference_as_percent_of_the_mean_size": 0.8, "mean_absolute_difference_in_changes_between_members_as_percent_of_their_mean_size": 41.7}, "HSE06 against r²SCAN+rVV10": {"on_each_member's_sign": {"agree": 2, "disagree": 0}, "on_each_pair's_order": {"agree": 1, "disagree": 0}, "mean_difference": -0.28, "mean_absolute_difference_as_percent_of_the_mean_size": 8.9, "mean_absolute_difference_in_changes_between_members_as_percent_of_their_mean_size": 200.0}}}, {"quantity": "the energy to take off SiX₂(g), in eV", "methods_and_checks": ["r²SCAN+rVV10. Each value is one local removal from the lowest structure that a search found, with ligands from within 5 Å. What stays behind was only relaxed, so a value is an upper bound, and can jump by several eV between members with the atom that was within reach and how well its hole heals. All the methods share those structures, so their agreement doesn't make such a jump a trend in etching. None has been checked against a measurement. RPBE, rev-vdW-DF2 and HSE06 are single points on the r²SCAN+rVV10 structures and lattice, and of those only rev-vdW-DF2 has dispersion. The cell keeps the untreated lattice, so a modified layer can be strained. Energies have no zero-point, thermal or spin–orbit terms, and none is a barrier."], "members": [{"member": "F", "note": "Bonds cut: 1 Si–Si and 1 Si–F. It had 2 of its 2 ligands already.", "r²SCAN+rVV10": 2.4, "RPBE": 1.64, "rev-vdW-DF2": 1.97, "HSE06": 2.06}, {"member": "Cl", "note": "Bonds cut: 1 Si–Si and 1 Si–Cl. It had 2 of its 2 ligands already.", "r²SCAN+rVV10": 2.12, "RPBE": 1.12, "rev-vdW-DF2": 1.79, "HSE06": 1.62}, {"member": "Br", "note": "Bonds cut: 2 Si–H, 1 Si–Si and 1 Si–Br. It had 1 of its 2 ligands, and took 1 from other atoms. With the rest in its lowest known form it would be 2.03 eV in r²SCAN+rVV10.", "r²SCAN+rVV10": 3.52, "RPBE": 1.94, "rev-vdW-DF2": 2.97, "HSE06": 2.9}], "agreement": {"margin": 0.03, "all methods": {"on_each_member's_sign": {"agree": 3, "disagree": 0}, "on_each_pair's_order": {"agree": 3, "disagree": 0}}, "RPBE against r²SCAN+rVV10": {"on_each_member's_sign": {"agree": 3, "disagree": 0}, "on_each_pair's_order": {"agree": 3, "disagree": 0}, "mean_difference": -1.11, "mean_absolute_difference_as_percent_of_the_mean_size": 41.5, "mean_absolute_difference_in_changes_between_members_as_percent_of_their_mean_size": 58.6}, "rev-vdW-DF2 against r²SCAN+rVV10": {"on_each_member's_sign": {"agree": 3, "disagree": 0}, "on_each_pair's_order": {"agree": 3, "disagree": 0}, "mean_difference": -0.437, "mean_absolute_difference_as_percent_of_the_mean_size": 16.3, "mean_absolute_difference_in_changes_between_members_as_percent_of_their_mean_size": 15.7}, "HSE06 against r²SCAN+rVV10": {"on_each_member's_sign": {"agree": 3, "disagree": 0}, "on_each_pair's_order": {"agree": 3, "disagree": 0}, "mean_difference": -0.487, "mean_absolute_difference_as_percent_of_the_mean_size": 18.2, "mean_absolute_difference_in_changes_between_members_as_percent_of_their_mean_size": 20.0}}}, {"quantity": "the energy to take off SiX₄(g), in eV", "methods_and_checks": ["r²SCAN+rVV10. Each value is one local removal from the lowest structure that a search found, with ligands from within 5 Å. What stays behind was only relaxed, so a value is an upper bound, and can jump by several eV between members with the atom that was within reach and how well its hole heals. All the methods share those structures, so their agreement doesn't make such a jump a trend in etching. None has been checked against a measurement. RPBE, rev-vdW-DF2 and HSE06 are single points on the r²SCAN+rVV10 structures and lattice, and of those only rev-vdW-DF2 has dispersion. The cell keeps the untreated lattice, so a modified layer can be strained. Energies have no zero-point, thermal or spin–orbit terms, and none is a barrier."], "members": [{"member": "F", "note": "Bonds cut: 1 Si–Si and 1 Si–F. It had 3 of its 4 ligands, and took 1 from other atoms.", "r²SCAN+rVV10": 2.56, "RPBE": 2.13, "rev-vdW-DF2": 2.57, "HSE06": 2.41}, {"member": "Cl", "note": "Bonds cut: 1 Si–Si and 1 Si–Cl. It had 3 of its 4 ligands, and took 1 from other atoms.", "r²SCAN+rVV10": 2.79, "RPBE": 1.77, "rev-vdW-DF2": 2.84, "HSE06": 2.31}, {"member": "Br", "note": "Bonds cut: 2 Si–H, 1 Si–Si and 3 Si–Br. It had 1 of its 4 ligands, and took 3 from other atoms. With the rest in its lowest known form it would be 2.87 eV in r²SCAN+rVV10.", "r²SCAN+rVV10": 3.96, "RPBE": 1.96, "rev-vdW-DF2": 3.86, "HSE06": 3.1}], "agreement": {"margin": 0.03, "all methods": {"on_each_member's_sign": {"agree": 3, "disagree": 0}, "on_each_pair's_order": {"agree": 1, "disagree": 2}}, "RPBE against r²SCAN+rVV10": {"on_each_member's_sign": {"agree": 3, "disagree": 0}, "on_each_pair's_order": {"agree": 1, "disagree": 2}, "mean_difference": -1.15, "mean_absolute_difference_as_percent_of_the_mean_size": 37.1, "mean_absolute_difference_in_changes_between_members_as_percent_of_their_mean_size": 112.1}, "rev-vdW-DF2 against r²SCAN+rVV10": {"on_each_member's_sign": {"agree": 3, "disagree": 0}, "on_each_pair's_order": {"agree": 3, "disagree": 0}, "mean_difference": -0.0133, "mean_absolute_difference_as_percent_of_the_mean_size": 1.7, "mean_absolute_difference_in_changes_between_members_as_percent_of_their_mean_size": 10.7}, "HSE06 against r²SCAN+rVV10": {"on_each_member's_sign": {"agree": 3, "disagree": 0}, "on_each_pair's_order": {"agree": 2, "disagree": 1}, "mean_difference": -0.497, "mean_absolute_difference_as_percent_of_the_mean_size": 16.0, "mean_absolute_difference_in_changes_between_members_as_percent_of_their_mean_size": 50.7}}}]}